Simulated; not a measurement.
{"formula": "HfPd6Cu2", "space_group": "C2/m", "property": "Bader charges", "method": {"name": "r²SCAN, with Bader's analysis of the density", "program": "our DFT code", "known_error": "In our tests on over 100 crystals, our DFT code's and VASP's mean charges of an element differed by 0.01 e in the median, and by about 0.3 e at most, in perchlorates, where our DFT code's match a calculation with all the electrons."}, "notes": ["Sites are numbered by element in the order of the structure's list, and are given only where an element's atoms differ by 0.05 e or more.", "A Bader charge is not an oxidation state: in a salt it's usually smaller, and in an alloy it also counts how the atoms share the space.", "Our own script averages the atoms' charges, and gives any maximum of the density on a bond between two like atoms of a non-metal or metalloid to those atoms.", "Electrons between the atoms, as in an electride, count as an atom's unless the density has a maximum there.", "The values leave out spin–orbit coupling."], "values": {"mean_charges_e": {"Hf": 1.83, "Pd": -0.34, "Cu": 0.09}, "charges_of_unlike_sites_e": {"Pd1": -0.3, "Pd2": -0.13, "Pd3": -0.57}, "mean_basin_volumes_Å3": {"Hf": 12.2, "Pd": 16.1, "Cu": 12.0}}, "structure": {"cell": {"a": 8.572, "b": 3.959, "c": 8.151, "beta": 106.58}, "sites": [["Hf", "2a", 0, 0, 0], ["Pd", "4i", 0.0064, 0, 0.3256], ["Pd", "4i", 0.3353, 0, 0.4464], ["Pd", "4i", 0.3377, 0, 0.1122], ["Cu", "4i", 0.321, 0, 0.7672]], "relaxed_in": "r²SCAN", "starting_structure": "a calculated one from the Alexandria database"}, "ground_state": {"method": "r²SCAN", "program": "our DFT code", "energy_above_hull_meV_per_atom": 75, "magnetic_order": "none"}, "run_times": {"this_property": ["Our DFT code, r²SCAN single point with Bader charges (9 atoms, 675 k-points): 19 s on 16 vCPUs (AMD EPYC)."]}}